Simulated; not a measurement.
{"formula": "CrAg2Au8", "space_group": "P-1", "property": "orbital make-up of the electronic states", "method": {"name": "r²SCAN, with Löwdin's projections of the states", "program": "our DFT code", "known_error": "In our tests on 61 crystals, our DFT code and VASP agreed within 0.05 eV on a centre and 1 point on a share nine times in ten, but another choice of orbitals often changes a share by 10 to 60% of itself, and typically moves a centre by 0.1 eV, or by 0.3 for an early metal's d and 0.7 for a metal's p."}, "notes": ["Our DFT code projects the states on free atoms' orbitals, made orthogonal by Löwdin's method, and our own script averages over energy, so counts and shares are approximate.", "A shell's centre is the mean energy of the middle 80% of its filled states, over all its element's atoms, and its marks are the means around their 10% and 90% points. Its count includes its share of the bonds, so a formally empty shell has one too.", "Energies are from the Fermi level, and states are counted down to −12 eV, or −17 for Cr 3d. A shell may have gaps between its marks, so its centre is a mean and needn't be a level. Weight in a distant band can pull a mark far out, and the centre too.", "Densities of states are of both spins, and are converged to about 5%, except beside narrow peaks and in dips. Those at the Fermi level are averaged over about 0.1 eV, so beside a steep edge they take in its tail.", "These states are calculated without spin–orbit coupling, which would split Au 5d.", "The remaining notes are on the crystal's structure and ground state.", "r²SCAN puts the magnetic metals Cr, Fe and Co too low in energy beside many of their compounds, so one that has been made can seem unstable, most of all where that element is among its competing phases.", "r²SCAN can give a metal moments that are too large, or that the real one lacks, and can choose the wrong order."], "caution": "Some of these results are doubtful; see the notes after them.", "structure": {"cell": {"a": 5.005, "b": 5.015, "c": 7.728, "alpha": 95.75, "beta": 91.51, "gamma": 99.23}, "sites": [["Cr", "1a", 0, 0, 0], ["Ag", "2i", 0.3657, 0.1848, 0.7261], ["Au", "2i", 0.0874, 0.5457, 0.1771], ["Au", "2i", 0.1768, 0.0893, 0.3577], ["Au", "2i", 0.273, 0.6371, 0.5431], ["Au", "2i", 0.4575, 0.7349, 0.9103]], "relaxed_in": "r²SCAN", "starting_structure": "a calculated one from the Alexandria database"}, "values": {"filled_shells": {"Cr 3d": {"electrons_per_atom": 5.0, "centre_eV": -1.61, "lower_mark_eV": -4.7, "upper_mark_eV": -0.6}, "Ag 4d": {"electrons_per_atom": 9.9, "centre_eV": -4.66, "lower_mark_eV": -6.3, "upper_mark_eV": -2.9}, "Au 5d": {"electrons_per_atom": 9.8, "centre_eV": -4.41, "lower_mark_eV": -6.3, "upper_mark_eV": -2.5}}, "states_at_the_fermi_level_per_eV_per_atom": 0.29, "mean_states_per_eV_per_atom_in_ranges_from_the_fermi_level": {"−1.5 to 0 eV": 0.46, "−0.3 to 0 eV": 0.28, "0 to 0.3 eV": 0.31, "0 to 1.5 eV": 0.3}, "shares_at_the_fermi_level_percent": {"Au 5d": 19, "Cr 3d": 17, "Ag 4d": 3, "the rest": 62}, "states_at_the_fermi_level_per_eV_per_atom_of_its_element": {"Cr 3d": 0.54, "Ag 4d": 0.047, "Au 5d": 0.075}}, "ground_state": {"method": "r²SCAN", "program": "our DFT code", "energy_above_hull_meV_per_atom": 19, "magnetic_order": "antiferromagnetic"}, "notes_on_the_results": {"notes": ["Within 1.5 eV of the Fermi level the density of states, per eV and atom and averaged over about 0.1 eV, is highest (0.74) at −1.10 eV. Within 1.5 eV of the Fermi level it is lowest (0.28) at −0.15 eV.", "The rest of the states lies in shells that aren't named, such as most elements' outer s, or in no orbital, as between the atoms. At the Fermi level it is so large that the named shells are a poor description. Most metals' empty p shells aren't projected on, so their neighbours' counts and shares take in part of that weight."]}, "run_times": {"this_property": ["Our DFT code, r²SCAN single point with density of states (22 atoms, 150 k-points, 990-point k-mesh for the density of states, spin-polarised): 4.0 min on 16 vCPUs (AMD EPYC)."]}}